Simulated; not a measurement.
{"formula": "LuIrSi", "space_group": "Pnma", "property": "plasma frequency and Fermi velocity", "method": {"name": "r²SCAN", "program": "The DFT code and BoltzTraP2 26.3.1", "known_error": "In our tests on 28 metals, its plasma frequencies missed the measured ones by 13% in the median and were mostly too high, most of all in the magnets Fe and FeSn, at 1.7 and 2.6 times the measured."}, "notes": ["BoltzTraP2 interpolated the bands from 184 irreducible k-points. The sums over the Fermi surface are at 300 K, without spin–orbit coupling. The plasma frequency is Drude's, unscreened. All electrons are taken to have one mean free path λ, which isn't calculated. Correlations that make electrons heavier are left out."], "structure": {"cell": {"a": 6.668, "b": 4.143, "c": 7.385}, "sites": [["Lu", "4c", 0.0063, 0.25, 0.1873], ["Ir", "4c", 0.1584, 0.25, 0.564], ["Si", "4c", 0.2948, 0.25, 0.8858]], "relaxed_in": "r²SCAN", "starting_structure": "a measured one from the Crystallography Open Database"}, "values": {"plasma_frequency_eV": 2.48, "rms_fermi_velocity_1e5_m_per_s": 3.74, "resistivity_times_mean_free_path_1e-16_ohm_m2": 31.5, "lowest_plasma_frequency_eV": 1.95, "highest_plasma_frequency_eV": 2.85, "resistivity_times_mean_free_path_along_best_axis_1e-16_ohm_m2": 24.6, "resistivity_times_mean_free_path_along_worst_axis_1e-16_ohm_m2": 44.8}, "ground_state": {"method": "r²SCAN", "program": "dft", "energy_above_hull_meV_per_atom": 0, "magnetic_order": "none"}, "notes_on_the_results": {"notes": ["The plasma frequency is 2.85 eV along b, 2.56 along c and 1.95 along a, with a root mean square of 2.48. On their own k-mesh, these sums have 0.29 states per eV and atom at the Fermi level.", "The resistivity times λ is 24.6 × 10⁻¹⁶ Ω m² along b, 31.0 along c and 44.8 along a, with a harmonic mean of 31.5."]}, "run_times": {"this_property": ["r²SCAN single point with band energies, 3 runs (12 atoms, 224 k-points): from 11 s (bands at 75 k-points) to 19 s (bands at 320 k-points) on 16 vCPUs (AMD EPYC), summing to 45 s.", "BoltzTraP2, band interpolation and Boltzmann transport, 2 runs (12 atoms, 5 bands): 3 s (75 irreducible k-points) and 3 s (184 irreducible k-points) on 4 vCPUs (AMD EPYC).", "Together these used 12 vCPU-minutes."]}}